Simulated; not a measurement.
{"title": "Diffusion of Ru through hexagonal MoC, by Mo vacancies", "series": ["Guests in hexagonal MoC, on the Mo site", "Ru in conducting carbides, on a metal's site"], "method": "Plane-wave PAW DFT in our DFT code, in a neutral periodic cell of the ideal crystal, of fixed size, at 0 K, with no zero-point energy or spin–orbit coupling. The learned potential PET-OMat-S 1.0 proposed starting structures, and gives none of the values. r²SCAN relaxed them with quicker settings: a 2×2×2 k-mesh, a smearing of 0.2 eV, coarser grids, larger cores for a host's late metals, and plane waves that fade out around 390 eV. r²SCAN's energies are single points at those structures, on a 6×6×6 mesh (interpolated from a coarser one) with that cutoff at 450 eV and a search for lower electronic and magnetic states, and are extrapolated from a smearing of 0.1 eV to none. PBEsol, RPBE and optB86b-vdW gave single points on the coarse mesh, with spin only where r²SCAN has moments and with those structures stretched to each one's own lattice, and take r²SCAN's correction for the mesh. HSE06 did likewise at r²SCAN's lattice, for r²SCAN's lowest form and highest saddle alone, though a hybrid on so coarse a mesh is unreliable in a conductor. As a second code, VASP repeated r²SCAN's single points on the coarse mesh, at 600 eV and with its own PAW datasets, and takes the same correction. It's left out where its run seems to have lost the guest's moment, or didn't converge.", "search": "The potential found 26 forms and tried 91 paths between them. r²SCAN then made 17 relaxations, screened the saddles that could matter by single points, and made 5 climbing-image elastic bands, from bent starts. No saddle's vibrations were calculated. The search allows one vacancy, within 5.1 Å of the guest, and at most one host atom on a wrong site, so it leaves out clusters of vacancies. This is diffusion through the perfect lattice, while in a real film grain boundaries are often much faster.", "definitions": "The migration barrier is the highest saddle of the lowest path found on which the guest can travel without end, over the defect's lowest form. The pair has to travel as a whole, so the vacancy must also get round the guest, or leave it and come back. A binding energy is positive where the two attract. The activation energies are the highest saddle over the lone guest on its site, with and without the cost of making the vacancy, and hold at low temperature while few guests are paired. But where a vacancy costs less than the binding energy, most guests on these sites are paired in equilibrium, so the one with equilibrium vacancies counts from the pair, and equals the migration barrier. Clusters aren't allowed for. A guest that prefers another sort of site has to pay that difference too. A removed host atom goes to a reservoir at either of two limits. Each is where the host meets that pure element (body-centred cubic Mo; diamond) or, if that comes first, where the other element's vacancies cost nothing. Each method has its own limits, which are named as in r²SCAN. These are outer bounds, which ignore antisites, the host's other compounds and any that the guest would form. A relaxation volume is by how much the defect would swell the crystal at a fixed shape (which the bulk modulus also assumes), and directions are on the conventional cell's three axes.", "known_errors": "Against measurements, the main method's activation energies with equilibrium vacancies, taken at a pure element's chemical potential or midway between the two and not at these records' narrower limits, were 51% off on average (2.25 eV, and at worst 101% too high, for Mo in MoSi₂) for 10 cases in TiC, ZrC, NbC, NiAl, MoSi₂, TiSi₂, CoSi₂ and TiN, and 9 were too high. That misses our mark for the values. The other functionals erred alike. The cell's size and the search's limits explain a part. The rest, which wasn't tested, is probably that real samples are off stoichiometry, and diffuse by clusters of defects or along boundaries. So diffusion in a real film may be many decades faster. The barrier wasn't checked apart from the other terms. In tests, a final mesh 1.6 times as dense moved 9 barriers by 0.01 eV on average (0.4% of their size, and 0.03 eV at most), and 21 vacancies' formation energies by 0.03 eV on average (1.4% of their size, and 0.13 eV at most). Cells of twice the size moved 14 barriers by 0.09 eV on average (3.0% of their size, and 0.39 eV at most), and 12 vacancies' formation energies by 0.07 eV on average (2.3% of their size, and 0.29 eV at most). VASP in our DFT code's place moved 7 barriers by 0.01 eV on average (0.3% of their size, and 0.02 eV at most), and 4 vacancies' formation energies by 0.01 eV on average (0.3% of their size, and 0.02 eV at most). The search can miss a lower path or form. Of 53 routes that a test searched again, twice as hard and with other potentials, 4 ended with a saddle or a resting form over 0.1 eV lower, and 2 with one that much higher, by up to 23% of the barrier. Binding energies are less sure in proportion. The denser mesh moved 7 of them by 0.03 eV on average (9% of their size, and 0.06 eV at most), and the larger cells moved 10 by 0.04 eV (10%, and 0.14 eV at most).", "host": {"name": "hexagonal MoC", "structure": "WC type", "space_group": "P-6m2 (187)", "r²SCAN lattice constants, Å": [2.912, 2.912, 2.817], "r²SCAN bulk modulus, GPa": 365, "supercell": "128 sites, at least 11.27 Å from their images", "formation energy, eV per atom": {"r²SCAN": -0.21, "PBEsol": -0.23, "RPBE": -0.18, "optB86b-vdW": -0.23, "r²SCAN in VASP": -0.21}, "r²SCAN mean Bader charges, e": {"Mo": 1.34, "C": -1.34}, "r²SCAN chemical potentials, in eV from the pure elements'": {"Mo-rich": {"Mo": 0.0, "C": -0.43}, "C-rich": {"Mo": -0.43, "C": 0.0}}}, "values": {"migration barrier, eV": {"r²SCAN": 3.34, "PBEsol": 3.49, "RPBE": 3.24, "optB86b-vdW": 3.39, "HSE06": 3.41, "r²SCAN in VASP": 3.34}, "vacancy's formation energy, eV": {"against pure Mo": {"r²SCAN": 5.99, "PBEsol": 6.28, "RPBE": 5.59, "optB86b-vdW": 6.09, "r²SCAN in VASP": 5.99}, "Mo-rich": {"r²SCAN": 5.99, "PBEsol": 6.28, "RPBE": 5.59, "optB86b-vdW": 6.09, "r²SCAN in VASP": 5.99}, "C-rich": {"r²SCAN": 5.56, "PBEsol": 5.83, "RPBE": 5.22, "optB86b-vdW": 5.64, "r²SCAN in VASP": 5.56}}, "activation energy with equilibrium vacancies, eV": {"Mo-rich": {"r²SCAN": 9.03, "PBEsol": 9.5, "RPBE": 8.54, "optB86b-vdW": 9.19, "r²SCAN in VASP": 9.04}, "C-rich": {"r²SCAN": 8.6, "PBEsol": 9.05, "RPBE": 8.17, "optB86b-vdW": 8.74, "r²SCAN in VASP": 8.61}}, "binding energy of the lowest pair, eV": {"r²SCAN": 0.3, "PBEsol": 0.28, "RPBE": 0.29, "optB86b-vdW": 0.28, "r²SCAN in VASP": 0.3}, "activation energy at a fixed concentration of vacancies, eV": {"r²SCAN": 3.04, "PBEsol": 3.22, "RPBE": 2.95, "optB86b-vdW": 3.11, "r²SCAN in VASP": 3.04}, "r²SCAN binding energy of a pair 5.04 Å apart, partly with the quicker settings, eV": 0.12, "the path's highest hop that moves the guest": {"in which": "the guest moves 2.72 Å", "its top over the lowest pair, eV": {"r²SCAN": 2.13, "PBEsol": 2.27, "RPBE": 1.96, "optB86b-vdW": 2.16, "r²SCAN in VASP": 2.14}}, "directions": "That barrier is for travel along [0 0 1] or any equivalent. A vacancy that goes further than 5.1 Å from the guest wasn't tried, and might open more directions at that barrier.", "migration barrier in all three dimensions (an upper bound), eV": {"r²SCAN": 3.69, "PBEsol": 3.88, "RPBE": 3.54, "optB86b-vdW": 3.74, "r²SCAN in VASP": 3.69}, "agreement": "r²SCAN, PBEsol, RPBE and optB86b-vdW put the migration barrier from 3.24 to 3.49 eV, a spread of 7% of r²SCAN's value."}, "rates": {"about": "Each is log₁₀ of a rate in s⁻¹, as ν exp(−E/kT) with that functional's energy. ν is 4.6 THz, the frequency in a sine-shaped well of the limiting hop's r²SCAN height, length and mass. That leaves out the entropy and the number of equivalent hops, which can add two or more decades, and an error of 0.1 eV is 0.75 decades at 400 °C.", "one pair's passages over the highest saddle": {"100 °C": {"r²SCAN": -32.4, "PBEsol": -34.5, "RPBE": -31.1, "optB86b-vdW": -33.1}, "400 °C": {"r²SCAN": -12.3, "PBEsol": -13.5, "RPBE": -11.6, "optB86b-vdW": -12.7}, "800 °C": {"r²SCAN": -3.0, "PBEsol": -3.7, "RPBE": -2.6, "optB86b-vdW": -3.3}}}, "the lowest form, in r²SCAN": {"form": "The guest is on a site of Mo, 0.05 Å from its centre. Empty site: Mo (2.8 Å from the guest).", "guest's nearest atoms' distances, Å": {"C": [2.19, 2.19, 2.19, 2.2, 2.2, 2.21]}, "guest's Bader charge, e": 0.61, "guest's Bader volume, Å³": 12.9, "guest's moment, μB": 0.0, "relaxation volume, Å³": -3.7, "atoms around the guest (x y z from it, Å)": "C 1.53 -0.88 -1.28; C 0.00 1.77 -1.28; C -1.53 -0.88 -1.28; C 1.45 -0.84 1.43; C -1.45 -0.84 1.43; C 0.00 1.68 1.43; Mo 0.00 0.00 2.89; Mo 2.91 -0.01 0.05; Mo 1.46 -2.51 0.05; Mo -2.91 -0.01 0.05; Mo 1.45 2.52 0.05; Mo -1.45 2.52 0.05; Mo -1.46 -2.51 0.05"}, "the highest saddle, in r²SCAN": {"on a hop in which": "an atom of Mo moves 2.85 Å", "that atom's nearest atoms' distances, Å": {"C": [1.94, 1.98, 2.34, 2.47, 2.48], "Mo": [2.45]}, "guest's nearest atoms' distances, Å": {"C": [2.13, 2.18, 2.19, 2.21, 2.21, 2.23]}, "guest's Bader charge, e": 0.6, "guest's Bader volume, Å³": 12.7, "guest's moment, μB": 0.0, "relaxation volume, Å³": -0.9, "atoms around the guest (x y z from it, Å)": "C 1.52 -0.77 -1.28; C 0.00 1.76 -1.29; C 0.00 1.66 1.43; C 1.46 -0.87 1.41; C -1.46 -0.86 1.43; C -1.52 -0.94 -1.34; Mo 0.00 -0.02 2.86; Mo 1.44 2.50 0.04; Mo -1.45 2.50 0.04; Mo -2.90 -0.03 0.04; Mo 1.46 -2.52 -0.05; Mo 2.93 -0.01 0.05; Mo -1.49 -2.55 0.04; Mo 0.41 -1.31 -2.83"}, "path": {"about": "Energies here are r²SCAN's with the quicker settings, over form A, which is the lowest with the final ones. These hops can be repeated without end, and each round advances the guest by 2.82 Å along [0 0 1] on average.", "forms": {"A": {"energy, eV": 0.0, "form": "The guest is on a site of Mo, 0.05 Å from its centre. Empty site: Mo (2.8 Å from the guest)."}, "B": {"energy, eV": 0.17, "form": "The guest is on a site of Mo, 0.02 Å from its centre. Empty site: Mo (4.1 Å from the guest)."}, "C": {"energy, eV": 0.32, "form": "The guest is on a site of Mo, 0.02 Å from its centre. Empty site: Mo (2.9 Å from the guest)."}}, "hops": [{"from": "A", "to": "B", "in which": "an atom of Mo moves 2.85 Å", "top, eV": 3.37}, {"from": "B", "to": "C", "in which": "an atom of Mo moves 2.61 Å", "top, eV": 3.33}, {"from": "C", "to": "B", "in which": "an atom of Mo moves 2.61 Å", "top, eV": 3.33}, {"from": "B", "to": "A", "in which": "an atom of Mo moves 2.85 Å", "top, eV": 3.37}, {"from": "A", "to": "A", "in which": "the guest moves 2.72 Å", "top, eV": 2.2}]}, "run_times": ["r²SCAN relaxation of the perfect supercell, in our DFT code (128 atoms): 54 s on 16 vCPUs (AMD EPYC).", "r²SCAN single points at the full cutoff, on the fine mesh with a search for lower electronic states, and on the coarse mesh, in our DFT code, 8 runs (127 to 128 atoms): 450 to 1,141 s each on 16 vCPUs (AMD EPYC, Intel Xeon).", "single points in PBEsol, RPBE, optB86b-vdW, in our DFT code, 4 runs (127 to 128 atoms): 96 to 1,478 s each on 8 vCPUs (AMD EPYC).", "relaxations of a reference crystal or molecule in each functional, in our DFT code, 8 runs (1 to 8 atoms): 5 to 15 s each on 8 vCPUs (AMD EPYC).", "a search for forms and paths with the learned potential PET-OMat-S 1.0, which only proposes structures (127 atoms): 868 s on 8 vCPUs (AMD EPYC).", "a stretch of the search for the lowest path, which is many r²SCAN relaxations and elastic bands, in our DFT code, 2 runs (127 atoms): 4 to 3,191 s each on 16 vCPUs (AMD EPYC).", "single points in HSE06, in our DFT code (127 atoms): 41 s on one H200.", "a search for single sites' forms with the learned potential PET-OMat-S 1.0, which only proposes structures, 2 runs (127 to 128 atoms): 52 to 419 s each on 4 vCPUs (AMD EPYC).", "r²SCAN relaxations of one site, in our DFT code, 2 runs (127 to 128 atoms): 209 to 503 s each on 8 vCPUs (AMD EPYC)."]}